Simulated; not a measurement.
{"formula": "C14H10Cl2N4", "space_group": "C2/c", "property": "Bader charges", "method": {"name": "r²SCAN+rVV10, with Bader's analysis of the density", "program": "our DFT code", "known_error": "In our tests on over 100 crystals, our DFT code's and VASP's mean charges of an element differed by 0.01 e in the median, and by about 0.3 e at most, in perchlorates, where our DFT code's match a calculation with all the electrons."}, "notes": ["Sites are numbered by element in the order of the structure's list, and are given only where an element's atoms differ by 0.05 e or more.", "A Bader charge is not an oxidation state: in a salt it's usually smaller, and in an alloy it also counts how the atoms share the space.", "Our own script averages the atoms' charges, and gives any maximum of the density on a bond between two like atoms of a non-metal or metalloid to those atoms.", "The remaining notes are on the crystal's structure and ground state.", "In a crystal of molecules, the gap in r²SCAN+rVV10 was typically 35 to 45% narrower than by G₀W₀ in our tests."], "values": {"mean_charges_e": {"C": 0.17, "H": 0.15, "N": -0.85, "Cl": -0.24}, "charges_of_unlike_sites_e": {"C1": 1.16, "C2": -0.03, "C3": -0.02, "C4": 0.02, "C5": 0.03, "C6": -0.02, "C7": 0.04, "H1": 0.07, "H2": 0.47, "H3": 0.06, "H4": 0.09, "H5": 0.09}, "mean_basin_volumes_Å3": {"C": 10.1, "H": 5.7, "N": 14.4, "Cl": 28.9}}, "structure": {"cell": {"a": 16.114, "b": 9.038, "c": 10.43, "beta": 123.24}, "sites": [["C", "8f", 0.0973, 0.0067, 0.3333], ["C", "8f", 0.0909, 0.4504, 0.9504], ["C", "8f", 0.1284, 0.4428, 0.3995], ["C", "8f", 0.1549, 0.355, 0.0687], ["C", "8f", 0.2042, 0.0223, 0.9103], ["C", "8f", 0.2299, 0.4309, 0.4677], ["C", "8f", 0.2435, 0.1305, 0.8624], ["H", "8f", 0.0116, 0.4383, 0.8967], ["H", "8f", 0.0768, 0.0291, 0.1219], ["H", "8f", 0.0794, 0.3676, 0.3074], ["H", "8f", 0.126, 0.2685, 0.1058], ["H", "8f", 0.2395, 0.1517, 0.5703], ["N", "8f", 0.0447, 0.0522, 0.1811], ["N", "8f", 0.0558, 0.0022, 0.4086], ["Cl", "8f", 0.1649, 0.2547, 0.7198]], "relaxed_in": "r²SCAN+rVV10", "starting_structure": "a measured one from the Crystallography Open Database"}, "ground_state": {"method": "r²SCAN+rVV10", "program": "our DFT code", "energy_above_hull_meV_per_atom": 366, "magnetic_order": "none"}, "notes_on_the_results": {"notes": ["The remaining notes are on the crystal's structure and ground state.", "Its volume ends 6% smaller than in the measured structure from which it began. The calculation leaves out thermal and zero-point expansion."]}, "run_times": {"this_property": ["Our DFT code, r²SCAN+rVV10 single point with Bader charges (60 atoms, 72 k-points): 29 s on 16 vCPUs (AMD EPYC)."]}}